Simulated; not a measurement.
{"formula": "Ba3NbV2O9", "space_group": "Cm", "property": "band gap and magnetic moments under pressure", "method": {"name": "r²SCAN+U (U = 1 eV on V), from cells of slightly less and more volume with the shape and atoms relaxed, at 0 K", "program": "dft", "known_error": "In our tests of r²SCAN on nine mostly stiff crystals without moments, the gap's dE/d ln V was on average 1.0 eV from the measured one and its dE/dP 7 meV per GPa, though a soft crystal's error per GPa can be many times that, and those tests say nothing of a magnet's slopes."}, "notes": ["The remaining notes are on the crystal's structure and ground state.", "In our tests on oxides, the gap in r²SCAN with a U missed measured ones by 0.5 eV on average, and was about as often too wide as too narrow.", "r²SCAN+U can choose the wrong magnetic order, or give one to a crystal that really has none.", "With a U, an order of the d orbitals can distort a crystal far more than it really does."], "caution": "The crystal's structure or ground state is in some doubt; see the notes after the results.", "values": {"gap_slope_with_pressure_meV_per_GPa": -18.2, "gap_slope_with_log_volume_eV": 2.86, "least_direct_gap_slope_with_log_volume_eV": 2.83, "log_moment_slope_with_log_volume": 0.43, "hydrostatic_bulk_modulus_GPa": 157}, "structure": {"cell": {"a": 9.846, "b": 5.679, "c": 6.965, "beta": 90.03}, "sites": [["Ba", "2a", 0, 0, 0], ["Ba", "2a", 0.3323, 0, 0.6701], ["Ba", "2a", 0.666, 0, 0.3326], ["Nb", "2a", 0.0001, 0, 0.4997], ["V", "2a", 0.3301, 0, 0.1598], ["V", "2a", 0.6666, 0, 0.8482], ["O", "2a", 0.1611, 0, 0.335], ["O", "2a", 0.5113, 0, 0.9872], ["O", "2a", 0.8266, 0, 0.6682], ["O", "4b", 0.0808, 0.2469, 0.6667], ["O", "4b", 0.2522, 0.2521, 0.9991], ["O", "4b", 0.4151, 0.2494, 0.334]], "relaxed_in": "r²SCAN+U (U = 1 eV on V)", "starting_structure": "a calculated one from the Alexandria database"}, "ground_state": {"method": "r²SCAN+U", "program": "dft", "energy_above_hull_meV_per_atom": 19, "band_gap_eV": 1.08, "magnetic_order": "antiferromagnetic", "kind_of_order_is_decided_in_this_method": false}, "notes_on_the_results": {"notes": ["With 2% less and more volume (steps of 0.02 in ln V), and the shape and atoms relaxed, in the same magnetic order, the pressure changes by +3.32 and −2.95 GPa, which is a bulk modulus of 157 GPa. Each 1% of volume changes a by 0.33%, b by 0.33% and c by 0.33%, and the angles too.", "The r²SCAN+U gap changes by −53 meV when squeezed and by +61 meV when stretched, so dE/d ln V is 2.86 eV and dE/dP is −18.2 meV per GPa.", "The least direct gap changes by −53 meV when squeezed and by +60 meV when stretched, so its dE/d ln V is 2.83 eV and its dE/dP is −18.1 meV per GPa.", "The integral of the spin density's size, which is 0.21 μB per atom, changes by −0.84% when squeezed and by +0.87% when stretched, so d ln m/d ln V is 0.43.", "The remaining notes are on the crystal's structure and ground state.", "The crystal's relaxation began in space group P-3m1 with 15 atoms in the primitive cell, and didn't keep that symmetry.", "The lowest calculated mixture of competing phases rests on the fitted energy of V, with which that metal's compounds are usually off by 0.1 eV for each of its atoms, and seldom by over 0.3. Alloys and other metal-rich compounds of V are left out in r²SCAN+U, and one of them might lower the mixture.", "Against the structure on which the magnetic orders were first compared, the lowest one's relaxation shifts atoms by up to 0.08 Å."]}, "run_times": {"this_property": ["r²SCAN+U relaxation in a fixed cell, 7 runs (30 atoms, 96 k-points, spin-polarised): from 58 s (1 step) to 5.3 min (8 steps) on 16 vCPUs (AMD EPYC), summing to 27 min.", "r²SCAN+U single point with band energies, 3 runs (30 atoms, 96 k-points, bands at 33 k-points, spin-polarised): 53 to 72 s each on 16 vCPUs (AMD EPYC), summing to 3.1 min.", "Together these used 8.1 vCPU-hours."]}}